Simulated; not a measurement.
{"formula": "Sn3Bi2", "space_group": "Immm", "property": "relaxed structure and formation energy", "method": {"name": "r²SCAN+rVV10", "program": "dft"}, "notes": ["A learned potential took the relaxation's first steps, and DFT finished it. No distortion of lower symmetry was looked for, except any that an order of spins or orbitals brings, so the crystal may be unstable against one.", "The values with spin–orbit coupling rest on a further run, with no atom moved. All the others leave it out.", "The hull is built from a list of measured and predicted phases of these elements, in the same method. Most of those were relaxed by a learned potential and then loosely by DFT, which in a few left the potential's cell as it was.", "Without spin–orbit coupling, which lowers free atoms of Tl, Pb, Bi and Po, the cohesive energy is too high.", "The states at the Fermi level are averaged over about 0.1 eV.", "A label such as Sn1 counts that element's sites, in the structure's order.", "The formation energy is relative to grey Sn and rhombohedral Bi.", "Our list of phases has no other structure of this formula, so none was compared."], "caution": "Some of these results are doubtful; see the notes after them.", "values": {"formation_energy_eV_per_atom": 0.144, "energy_above_hull_meV_per_atom": 144, "cohesive_energy_eV_per_atom": 2.95, "band_gap_eV": 0.0, "states_at_fermi_level_per_eV_per_atom": 0.49, "unenhanced_sommerfeld_coefficient_mJ_per_K2_per_mol_of_atoms": 1.17, "density_g_per_cm3": 8.72, "volume_Å3_per_atom": 29.48, "magnetic_order": "none", "formation_energy_with_spin_orbit_eV_per_atom": 0.145, "band_gap_with_spin_orbit_eV": 0.0, "states_at_fermi_level_with_spin_orbit_per_eV_per_atom": 0.45, "dimensions_of_bonding": 3, "is_polar": false, "nearest_neighbours_Å": {"Sn–Sn": 3.12, "Sn–Bi": 3.23}, "neighbours": {"Sn1": "4 Sn at 3.12 Å and 4 Bi at 3.23 Å", "Sn2": "3 Sn (2 at 3.12 and 1 at 3.66 Å) and 6 Bi (4 at 3.29 and 2 at 3.42 Å)", "Bi": "8 Sn (2 at 3.23, 4 at 3.29 and 2 at 3.42 Å) and 1 Bi at 3.62 Å"}, "lowest_mixture_of_other_formulas": [{"formula": "Sn", "share_of_atoms": 0.6}, {"formula": "Bi", "share_of_atoms": 0.4}], "energy_above_that_mixture_meV_per_atom": 144}, "structure": {"cell": {"a": 4.103, "b": 8.358, "c": 8.597}, "sites": [["Sn", "2a", 0, 0, 0], ["Sn", "4h", 0, 0.219, 0.5], ["Bi", "4j", 0.5, 0, 0.2897]], "relaxed_in": "r²SCAN+rVV10", "before_relaxation": {"source": "a calculated one from the Alexandria database", "space_group": "C2/m", "cell": {"a": 11.034, "b": 4.224, "c": 8.093, "beta": 128.24}, "sites": [["Sn", "2a", 0, 0, 0], ["Sn", "4i", 0.3985, 0, 0.5975], ["Bi", "4i", 0.2021, 0, 0.7944]]}}, "notes_on_the_results": {"notes": ["The crystal's relaxation moved far from the starting structure.", "The crystal's relaxation began in space group C2/m with 5 atoms in the primitive cell, and ended within 0.03 Å of the higher symmetry of space group Immm.", "No moments survive from a start with parallel spins."], "on_the_method": {"known_error": "On compounds with a large volume per atom in our tests, it missed measured formation enthalpies by 0.06 eV per atom and volumes by 1.7% on average. Its competing phases and elements may have used any of our builds. Put on one zero, their energies agreed within 0.13 meV per atom in nine of ten, but about one magnetic run in fifty ended in another state."}}, "run_times": {"relaxation_and_ground_state": ["The learned potential PET-MAD, first guess at the structure, which DFT may not use (5 atoms): 14 s on 4 vCPUs (Intel Xeon).", "r²SCAN+rVV10 single point, 3 runs (5 atoms): from 9 s (72 k-points, spin-polarised) to 18 s (225 k-points, spin-polarised, light settings) on 4 vCPUs (Intel Xeon), summing to 39 s.", "r²SCAN+rVV10 relaxation, 3 runs (5 atoms): from 13 s (300 k-points, 8 steps) to 17 s (576 k-points, 7 steps) on 16 vCPUs (AMD EPYC), summing to 47 s.", "r²SCAN+rVV10 single point with band energies (5 atoms, 320 k-points, bands at 390 k-points): 9 s on 16 vCPUs (AMD EPYC).", "r²SCAN+rVV10 single point with density of states (5 atoms, 144 k-points, 1,152-point k-mesh for the density of states): 9 s on 16 vCPUs (AMD EPYC).", "r²SCAN+rVV10+SOC single point with density of states (5 atoms, 144 k-points, 1,152-point k-mesh for the density of states): 20 s on 16 vCPUs (Intel Xeon).", "Together these used 26 vCPU-minutes."]}}